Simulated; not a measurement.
{"formula": "AlVMoO6", "space_group": "P4_2nm", "property": "effective masses", "method": {"name": "r²SCAN+U without spin–orbit coupling or phonons, as the bare bands' conductivity masses, averaged over each edge's carriers at 300 K", "program": "The DFT code and BoltzTraP2 26.3.1"}, "notes": ["A carrier's mass is the harmonic mean over directions.", "The distance to the next band is the least at one k-point, among the states within 0.1 eV of the edge.", "The moments are held in their order, which a real crystal may have lost at 300 K. Another order, even of nearly the same energy, can halve or double a heavy mass.", "These masses can depend strongly on the U, and with the same U two codes differed by a quarter in one of our tests. Real carriers in such a crystal may hop as small polarons, which are left out.", "Coordinates of k are in the reciprocal axes of the conventional cell.", "The remaining notes are on the crystal's structure and ground state.", "The gap in r²SCAN+U may be too narrow, but a U on Mo or W can also open a gap in a crystal that is really a metal.", "r²SCAN+U can choose the wrong magnetic order, or give one to a crystal that really has none.", "A U can give moments to a compound with one d electron that really has none, as it does the metal SrVO₃, and VO₂, whose ions really pair."], "caution": "Some of these results are doubtful; see the notes after them.", "values": {"electron_mass_mₑ": 4.1, "electron_masses_by_direction_mₑ": {"in the ab plane": 3.5, "along c": 5.9}, "electron_density_of_states_mass_mₑ": 8.8, "effective_density_of_conduction_states_at_300_K_per_cm3": 6.6e+20, "conduction_bottom_at": "near k = (0.36, 0.05, 0)", "distance_to_the_next_conduction_band_of_its_spin_eV": 0.01, "hole_mass_mₑ": 9.7, "hole_masses_by_direction_mₑ": {"in the ab plane": 10, "along c": 9.0}, "hole_density_of_states_mass_mₑ": 15, "effective_density_of_valence_states_at_300_K_per_cm3": 1.5e+21, "valence_top_at": "near k = (0.25, 0.08, 0.5)", "distance_to_the_next_valence_band_of_its_spin_eV": 0.12}, "structure": {"cell": {"a": 4.471, "c": 8.946}, "sites": [["Al", "2a", 0, 0, 0], ["V", "2a", 0, 0, 0.3374], ["Mo", "2a", 0, 0, 0.6648], ["O", "4c", 0.1976, 0.1976, 0.1626], ["O", "4c", 0.2016, 0.2016, 0.8382], ["O", "4c", 0.2036, 0.2036, 0.4971]], "relaxed_in": "r²SCAN+U (U = 1 eV on V and 2.7 eV on Mo)", "starting_structure": "a calculated one from the Alexandria database"}, "ground_state": {"method": "r²SCAN+U", "program": "dft", "energy_above_hull_meV_per_atom": 21, "magnetic_order": "antiferromagnetic"}, "notes_on_the_results": {"notes": ["HSE06 puts the valence top at R, so the holes' masses may differ from these."], "on_the_method": {"known_error": "We have no test on magnets or on bands as narrow as its electrons' and holes', whose masses depend strongly on the functional and the U, and whose real carriers often hop as small polarons."}}, "run_times": {"this_property": ["r²SCAN+U single point with band energies, 7 runs (18 atoms, 216 k-points, spin-polarised): from 16 s (bands at 2 k-points) to 73 s (bands at 320 k-points) on 16 vCPUs (AMD EPYC), summing to 4.5 min.", "BoltzTraP2, band interpolation and Boltzmann transport (18 atoms, 8 bands, 616 irreducible k-points): 22 s on 4 vCPUs (AMD EPYC).", "Together these used 73 vCPU-minutes."]}}